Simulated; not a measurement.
{"formula": "C", "crystal": "diamond", "space_group": "Fd-3m", "property": "how much a point defect lowers the lattice thermal conductivity", "of": {"defect": "Cr on C's site", "site": "8a (0.125, 0.125, 0.125)", "charge": -1, "unpaired_electrons": 1, "guest's_distance_from_that_site_in_r²SCAN_Å": 0.01, "masses_amu": {"Cr": 52.0, "C": 12.0}, "1e20_per_cm3_as_percent_of_the_atoms": 0.056}, "series": ["Defects on C's site in diamond, at a charge of −1, as scatterers of heat", "Cr on C's site in diamond, at each charge, as a scatterer of heat", "Cr on C's site in different crystals, at a charge of −1, as a scatterer of heat"], "method": {"programs": "VASP 6.6.1 for the forces, phono3py 4.13 for three-phonon scattering and the Boltzmann equation, FourPhonon 1.3 for four-phonon scattering, and our own scripts for the sum over the three lowest branches, isotope scattering (by Tamura's formula), relaxations, force constants and T-matrix", "steps": ["The defect's spin and starting structure were taken from a separate search of ours in VASP, among several structures.", "It was relaxed in r²SCAN in supercells of 64 and 216 sites, and from r²SCAN's structure in HSE06 and in PBEsol in 64, each at that method's own lattice constants, in a uniform background charge, with its spin held. Since one k-point can distort a defect in the small supercell, r²SCAN relaxed it there with 4 symmetric ones, and the force that one alone then leaves was taken out of the other two methods' relaxations. Its distances and stretching constants are given for the large supercell in r²SCAN, and for the small one in the other two. ", "In each of those, force constants were calculated for the guest and its first neighbours, and for any far-moved or spin-bearing atoms and their neighbours, by moves of ±0.02 Å, with symmetry used for equivalent atoms. In r²SCAN's small supercell that was done for the nearest 17 atoms, out to about the second neighbours, and every method takes the outer ones' part from there. HSE06 and PBEsol take the change from the small supercell to the large one from r²SCAN. Further out, to about 7 Å, the change in the force constants comes from the defect's strain and the pure crystal's third-order constants.", "Each phonon's rate of scattering is the T-matrix's, which holds to all orders for one defect in an endless crystal (after Mingo and others, 2010). It's averaged over the defect's orientations, multiplied by the concentration, and added to the phonon's other rates. A rate that is given for a frequency is a weighted mean over the phonons within about 12% of it, each scaled to it as the fourth power (or within about 20% and as the square, for the pure crystal's). So near a sharp resonance it can be far from the rate at that very frequency. Mass and bonds interfere, so their separate parts don't add up to the whole. A resonance here is a frequency at which one scattering channel's phase shift rises through an odd multiple of π/2, where that channel scatters as strongly as it can. It may be sharp or very broad, and is counted only if the shift goes on by at least 0.1π before it falls back. The shifts are found with the crystal's spectrum smoothed over about 0.2% of its highest frequency, so a resonance that needs a sharper feature of that spectrum, such as a flat band's edge, isn't counted. In 200 tests on coarser grids of frequencies and wavevectors, 96% gave the same result within 3%. In the others the lowest resonance moved by up to 60%, or was found on only one grid.", "The pure crystal was relaxed in each method, at 0 K and with no thermal expansion. HSE06's was relaxed in r²SCAN with the hybrid's change in the forces and stress added, as found in a supercell of 64 atoms.", "Its harmonic force constants come from moving each atom by ±0.02 Å, in r²SCAN in a supercell of 216 atoms. HSE06's and PBEsol's are those, plus the method's own difference from r²SCAN in 64 atoms. Each supercell has one k-point, away from Γ, and a cutoff of 420 eV.", "Its third- and fourth-order constants were fitted to the forces in small, randomly shaken supercells, in r²SCAN and in PBEsol. HSE06 has no fit of its own. It takes r²SCAN's, with the third order multiplied by 1.06, the ratio of the two methods' cubic forces in one shaken supercell.", "The conductivity is the lattice's alone, with three-phonon, four-phonon and natural isotope scattering, and is a mean over directions unless one is named. Relaxation times were summed over a mesh of 29,791 wavevectors, except in the three lowest branches, which our own script summed over 6,000 distinct ones that crowd towards Γ. There the three- and four-phonon rates are interpolated, with the three-phonon ones near Γ calculated on meshes two and four times as fine. For longer waves than were calculated, both are taken to fall as the square of the frequency. What the full solution of the Boltzmann equation adds to the relaxation times' result was taken from a mesh of 9,261 wavevectors, and the tunnelling between branches was added."], "known_error": "This method missed our pass mark against measurements at 300 K. For 11 impurities that give few free carriers, r²SCAN's added thermal resistivity is typically off by a factor of 1.6, either way, where the mark was 1.5. The worst three are off by 2.5 to 3, and the conductivity itself typically by 22%. Of 21 pairs of their samples that differ clearly, 15 are in the right order. A twelfth impurity gave no result. It's much worse for dopants that give free carriers. For five in Si, 3C-SiC and GaN, the measured added resistivity is typically four times r²SCAN's, and can be far more, probably because the carriers' own scattering is left out. So these values aren't those of a crystal with that many free carriers. The change in the force constants is cut off beyond the nearest atoms, in every method alike. Against r²SCAN's own forces for a frozen sound wave, on ten dopants, that put the bonds' part of the scattering off by about 10% in the middle of the acoustic band, and by a typical factor of 1.5 (2.7 at worst) at the lowest frequencies tested, either way. Against published calculations of 12 defects, r²SCAN's added resistivity is within 40% for nine. For three shallow dopants it's about two to four times smaller than theirs, which we haven't explained."}, "results": {"r²SCAN": {"mean_conductivity_at_300_K_without_free_carriers_W_per_m_K": {"pure": 2250, "1e17 per cm³": 2230, "1e18 per cm³": 2070, "1e19 per cm³": 1420, "1e20 per cm³": 537, "1e21 per cm³": 172}, "defects_per_cm3_that_lower_it_by": {"a tenth": 1.3e+18, "half": 2e+19}, "with_1e20_defects_per_cm3": {"fall_at_300_K_percent": 76, "added_thermal_resistivity_at_300_K_m_K_per_kW": 1.4, "conductivity_at_300_K_with_part_of_the_scattering_W_per_m_K": {"the change of mass alone": 644, "the change of the bonds alone": 735}, "other_conductivities_W_per_m_K": {"at 200 K": {"pure": 4770, "with_defects": 914}, "at 400 K": {"pure": 1540, "with_defects": 466}, "at 600 K": {"pure": 964, "with_defects": 406}, "with boundaries that limit free paths to 20 nm, at 300 K": {"pure": 77.9, "with_defects": 61.7}, "with boundaries that limit free paths to 100 nm, at 300 K": {"pure": 314, "with_defects": 162}, "with boundaries that limit free paths to 1000 nm, at 300 K": {"pure": 1220, "with_defects": 303}}, "below_which_half_of_the_heat_is_carried_by_relaxation_times_at_300_K": {"frequency_THz": {"pure": 14}, "free_path_nm": {"pure": 500}}, "mean_scattering_rates_of_phonons_at_300_K_per_ns": {"4 THz": {"by_the_defects": 1.3, "by_their_mass_alone": 0.58, "by_their_bonds_alone": 0.35, "in_the_pure_crystal": 4.3}, "6 THz": {"by_the_defects": 22, "by_their_mass_alone": 4.2, "by_their_bonds_alone": 1.9, "in_the_pure_crystal": 8.7}, "8 THz": {"by_the_defects": 590, "by_their_bonds_alone": 7.1, "in_the_pure_crystal": 13}, "12 THz": {"by_the_defects": 76, "by_their_mass_alone": 360, "by_their_bonds_alone": 160, "in_the_pure_crystal": 19}, "16 THz": {"by_the_defects": 150, "by_their_mass_alone": 97, "by_their_bonds_alone": 180, "in_the_pure_crystal": 21}, "24 THz": {"by_the_defects": 110, "by_their_mass_alone": 74, "by_their_bonds_alone": 100, "in_the_pure_crystal": 40}}}, "lowest_resonance": {"frequency_THz": 7.6}, "the_guest's_neighbours": [{"to": "4 C", "distance_Å": 1.77, "stretching_constant_eV_per_Å2": 28.1}], "C's_neighbours_in_the_pure_crystal": [{"to": "4 C", "distance_Å": 1.54, "stretching_constant_eV_per_Å2": 13.8}], "principal_stiffnesses_against_moving_that_atom_alone_eV_per_Å2": {"Cr": [39.6, 39.6, 43.5], "C in the pure crystal": [46.2, 46.2, 46.2]}}, "HSE06": {"mean_conductivity_at_300_K_without_free_carriers_W_per_m_K": {"pure": 2510, "1e17 per cm³": 2490, "1e18 per cm³": 2310, "1e19 per cm³": 1600, "1e20 per cm³": 604, "1e21 per cm³": 192}, "defects_per_cm3_that_lower_it_by": {"a tenth": 1.3e+18, "half": 2e+19}, "with_1e20_defects_per_cm3": {"fall_at_300_K_percent": 76, "added_thermal_resistivity_at_300_K_m_K_per_kW": 1.3, "conductivity_at_300_K_with_part_of_the_scattering_W_per_m_K": {"the change of mass alone": 717, "the change of the bonds alone": 845}, "other_conductivities_W_per_m_K": {"at 200 K": {"pure": 5440, "with_defects": 1030}, "at 400 K": {"pure": 1700, "with_defects": 521}, "at 600 K": {"pure": 1060, "with_defects": 454}, "with boundaries that limit free paths to 20 nm, at 300 K": {"pure": 79.3, "with_defects": 63.7}, "with boundaries that limit free paths to 100 nm, at 300 K": {"pure": 323, "with_defects": 171}, "with boundaries that limit free paths to 1000 nm, at 300 K": {"pure": 1300, "with_defects": 327}}, "below_which_half_of_the_heat_is_carried_by_relaxation_times_at_300_K": {"frequency_THz": {"pure": 14}, "free_path_nm": {"pure": 580}}, "mean_scattering_rates_of_phonons_at_300_K_per_ns": {"4 THz": {"by_the_defects": 1.2, "by_their_mass_alone": 0.55, "by_their_bonds_alone": 0.31, "in_the_pure_crystal": 3.3}, "6 THz": {"by_their_mass_alone": 3.9, "by_their_bonds_alone": 1.7, "in_the_pure_crystal": 6.9}, "8 THz": {"by_their_mass_alone": 22, "by_their_bonds_alone": 6.8, "in_the_pure_crystal": 11}, "12 THz": {"by_the_defects": 67, "by_their_mass_alone": 350, "by_their_bonds_alone": 190, "in_the_pure_crystal": 17}, "16 THz": {"by_the_defects": 130, "by_their_mass_alone": 100, "by_their_bonds_alone": 160, "in_the_pure_crystal": 19}, "24 THz": {"by_the_defects": 110, "by_their_mass_alone": 73, "by_their_bonds_alone": 100, "in_the_pure_crystal": 38}}}, "lowest_resonance": {"frequency_THz": 7.5}, "the_guest's_neighbours": [{"to": "4 C", "distance_Å": 1.76, "stretching_constant_eV_per_Å2": 29.6}], "C's_neighbours_in_the_pure_crystal": [{"to": "4 C", "distance_Å": 1.53, "stretching_constant_eV_per_Å2": 15.6}], "principal_stiffnesses_against_moving_that_atom_alone_eV_per_Å2": {"Cr": [39.9, 39.9, 43.8], "C in the pure crystal": [48.9, 48.9, 48.9]}}, "PBEsol": {"no_result": "Relaxed in PBEsol, in the small supercell, its highest filled level lies only 0.06 eV below the lowest empty one of that spin. Its vibrations would then mix those levels, which force constants don't describe."}}, "structure": {"host": {"cell_in_Å": {"r²SCAN": {"a": 3.561}, "HSE06": {"a": 3.543}, "PBEsol": {"a": 3.555}}, "sites_in_r²SCAN": [["C", "8a", 0.125, 0.125, 0.125]], "origin_choice": 2, "starting_structure": "a measured one from the Crystallography Open Database"}, "the_guest's_place_in_r²SCAN_as_fractions_of_the_cell": [0.125, 0.126, 0.126], "nearby_atoms_in_r²SCAN_in_Å_from_the_guest_with_x_along_a_and_y_in_the_plane_of_a_and_b": [["Cr", 0.0, 0.0, 0.0], ["C", 1.03, -1.03, 1.02], ["C", 1.03, 1.02, -1.03], ["C", -1.03, 1.02, 1.02], ["C", -1.03, -1.02, -1.02], ["C", -0.02, 1.8, 1.8], ["C", 0.01, 1.8, -1.81], ["C", 0.01, -1.81, 1.8], ["C", -0.02, -1.81, -1.81], ["C", -1.82, -1.82, -0.02], ["C", -1.82, 0.02, 1.81], ["C", 1.82, 1.81, -0.02], ["C", 1.82, 0.02, -1.82], ["C", -1.82, -0.02, -1.82], ["C", -1.82, 1.81, 0.02], ["C", 1.82, -1.82, 0.02], ["C", 1.82, -0.02, 1.81]]}, "notes": {"on all the methods": ["These values are for this defect alone, spread at random, with no clusters or precipitates. The higher concentrations may be far more than the crystal can dissolve.", "A charged defect comes with free carriers or with other defects that balance its charge, and their own scattering is left out, as is any heat that carriers conduct. For a shallow dopant, the free carriers can scatter more than the dopant does.", "Scattering by the defect's spin, or by its hopping between equivalent distortions, is left out.", "Spin–orbit coupling is left out.", "In r²SCAN, the added resistivity at 1e20 per cm³ changes by 1% without the finest mesh of wavevectors, by relaxation times, and by 0.33% if the second neighbours' own force constants come from the strain alone.", "The pure crystal's own force constants and scattering rates were calculated once beforehand, in 65 core-hours, which the runs below leave out.", "VASP prints its BRMIX warning once in a charged cell's first, rough run, since that starts from neutral atoms' density. That one is harmless."], "on HSE06": ["Left free, it lost some of the symmetry of r²SCAN's structure in the small supercell, but gained only 9 meV by that. The single k-point lacks that symmetry too and is the likely cause, so it was relaxed again with the symmetry held, and that is the structure used."]}, "run_times": ["r²SCAN relaxation in VASP, 2 runs (64 to 216 atoms): 398 to 600 s each on 32 vCPUs (AMD EPYC).", "r²SCAN relaxation in VASP (64 atoms): 55 s on 16 vCPUs (Intel Xeon).", "r²SCAN force constants in VASP (64 atoms): 840 s on 16 vCPUs (Intel Xeon).", "the change in the force constants, and the supercell's stability, 3 runs: 1 to 2 s each on 4 vCPUs (AMD EPYC, Intel Xeon).", "r²SCAN force constants in VASP, 2 runs (216 atoms): 1,374 to 1,403 s each on 32 vCPUs (AMD EPYC).", "the change in the force constants, matched between the supercells, 2 runs: 2 s each on 4 vCPUs (Intel Xeon).", "the T-matrix, and the Boltzmann equation in phono3py, 2 runs: 291 to 743 s each on 16 vCPUs (AMD EPYC, Intel Xeon).", "the scattering's phase shifts, for any resonances, 2 runs: 113 to 191 s each on 16 vCPUs (AMD EPYC).", "HSE06 relaxation in VASP, 2 runs (64 atoms): 364 to 1,434 s each on 16 vCPUs (AMD EPYC, Intel Xeon).", "HSE06 single point, with the orbitals' phases, in VASP (64 atoms): 342 s on 16 vCPUs (AMD EPYC).", "HSE06 force constants in VASP (64 atoms): 17,716 s on 16 vCPUs (Intel Xeon).", "PBEsol relaxation in VASP, 2 runs (64 atoms): 62 to 99 s each on 16 vCPUs (AMD EPYC)."]}